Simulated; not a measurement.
{"formula": "Ba2PtAg3", "space_group": "Fmmm", "property": "orbital make-up of the electronic states", "method": {"name": "r²SCAN, with Löwdin's projections of the states", "program": "our DFT code", "known_error": "In our tests on 61 crystals, our DFT code and VASP agreed within 0.05 eV on a centre and 1 point on a share nine times in ten, but another choice of orbitals often changes a share by 10 to 60% of itself, and typically moves a centre by 0.1 eV, or by 0.3 for an early metal's d and 0.7 for a metal's p."}, "notes": ["Our DFT code projects the states on free atoms' orbitals, made orthogonal by Löwdin's method, and our own script averages over energy, so counts and shares are approximate.", "A shell's centre is the mean energy of the middle 80% of its filled states, over all its element's atoms, and its marks are the means around their 10% and 90% points. Its count includes its share of the bonds, so a formally empty shell has one too.", "Energies are from the Fermi level, and states are counted down to −12 eV, or −17 for Ba 5p. A shell may have gaps between its marks, so its centre is a mean and needn't be a level. Weight in a distant band can pull a mark far out, and the centre too.", "Densities of states are of both spins, and are converged to about 5%, except beside narrow peaks and in dips. Those at the Fermi level are averaged over about 0.1 eV, so beside a steep edge they take in its tail.", "The empty d shell of Ba is projected on for the shares, and not for the counts.", "The d shell of Ba is wide enough to take in part of the neighbours' states, so its weight at the Fermi level can be too high.", "These states are calculated without spin–orbit coupling, which would split Ba 5p and Pt 5d."], "caution": "Some of these results are doubtful; see the notes after them.", "values": {"filled_shells": {"Ba 5p": {"electrons_per_atom": 6.0, "centre_eV": -13.81, "lower_mark_eV": -14.0, "upper_mark_eV": -13.7}, "Pt 5d": {"electrons_per_atom": 9.5, "centre_eV": -2.13, "lower_mark_eV": -3.7, "upper_mark_eV": -1.6}, "Ag 4d": {"electrons_per_atom": 9.9, "centre_eV": -4.8, "lower_mark_eV": -5.5, "upper_mark_eV": -3.8}}, "states_at_the_fermi_level_per_eV_per_atom": 0.36, "mean_states_per_eV_per_atom_in_ranges_from_the_fermi_level": {"−1.5 to 0 eV": 0.33, "−0.3 to 0 eV": 0.35, "0 to 0.3 eV": 0.28, "0 to 1.5 eV": 0.51}, "shares_at_the_fermi_level_percent": {"Ba 5d": 42, "Pt 5d": 10, "Ag 4d": 5, "the rest": 43}, "states_at_the_fermi_level_per_eV_per_atom_of_its_element": {"Ba 5d": 0.45, "Pt 5d": 0.22, "Ag 4d": 0.036}}, "structure": {"cell": {"a": 8.716, "b": 9.546, "c": 16.375}, "sites": [["Ba", "8f", 0.25, 0.25, 0.25], ["Ba", "8g", 0.2421, 0, 0], ["Pt", "8i", 0, 0, 0.1641], ["Ag", "8i", 0, 0, 0.3309], ["Ag", "16m", 0, 0.2494, 0.4158]], "relaxed_in": "r²SCAN", "starting_structure": "a calculated one from the Alexandria database"}, "ground_state": {"method": "r²SCAN", "program": "our DFT code", "energy_above_hull_meV_per_atom": 32, "magnetic_order": "none"}, "notes_on_the_results": {"notes": ["Within 1.5 eV of the Fermi level the density of states, per eV and atom and averaged over about 0.1 eV, is highest (0.81) at the upper end of that range. Within 1.5 eV of the Fermi level it is lowest (0.16) at −1.05 eV.", "The rest of the states lies in shells that aren't named, such as most elements' outer s, or in no orbital, as between the atoms. At the Fermi level it is so large that the named shells are a poor description. Most metals' empty p shells aren't projected on, so their neighbours' counts and shares take in part of that weight."]}, "run_times": {"this_property": ["Our DFT code, r²SCAN single point with density of states, 2 runs (12 atoms, 6×6×6 k-mesh, 11×11×11 k-mesh for the density of states): 55 to 57 s each on 16 vCPUs (AMD EPYC).", "Of these, the runs added for the analysis of the shells (methods run: r²SCAN) used 15 vCPU-minutes.", "Of these, the runs added for the analysis of the Fermi level (methods run: r²SCAN) used 15 vCPU-minutes.", "A calculation may also rest on runs that weren't added for it."]}}